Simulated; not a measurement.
{"formula": "LaEuGe2O7", "space_group": "C2", "property": "orbital make-up of the electronic states", "method": {"name": "r²SCAN, with Löwdin's projections of the states", "program": "our DFT code", "known_error": "In our tests on 61 crystals, our DFT code and VASP agreed within 0.05 eV on a centre and 1 point on a share nine times in ten, but another choice of orbitals often changes a share by 10 to 60% of itself, and typically moves a centre by 0.1 eV, or by 0.3 for an early metal's d and 0.7 for a metal's p."}, "notes": ["Our DFT code projects the states on free atoms' orbitals, made orthogonal by Löwdin's method, and our own script averages over energy, so counts and shares are approximate.", "A shell's centre is the mean energy of the middle 80% of its filled states, over all its element's atoms, and its marks are the means around their 10% and 90% points. Its count includes its share of the bonds, so a formally empty shell has one too.", "What a shell has below the lowest energy that is counted, as in the 2s bands of N, O and F, is left out, so its count can be short.", "Energies are from the valence-band top, and states are counted down to −12 eV, or −17 for Ge 4s. A shell may have gaps between its marks, so its centre is a mean and needn't be a level. Weight in a distant band can pull a mark far out, and the centre too.", "The shares of the highest filled and the lowest empty state are means over any states that are degenerate with them. Those within 0.3 eV can differ, since a flatter band nearby can outweigh that state.", "The rest of the states lies in shells that aren't named, such as most elements' outer s, or in no orbital, as between the atoms. Most metals' empty p shells aren't projected on, so their neighbours' counts and shares take in part of that weight.", "The d shells of La and Eu are wide enough to take in part of the neighbours' states, so their weight in the filled states can be too high.", "The f shell of La is empty in the free atom, so its count is mixed in from other states, and its weight in the filled states depends much on the projection.", "These states are calculated without spin–orbit coupling, which would split Eu 4f.", "The remaining notes are on the crystal's structure and ground state.", "r²SCAN puts Eu's filled 4f levels too high, which narrows the gap of a compound of divalent Eu or closes it, and its volume can be 5% too small. It also binds trivalent Eu too weakly, by about 0.6 eV for each Eu atom beyond its usual error, in our test against measurement.", "Beside the open 4f shell of trivalent Ce, Eu or Yb, the gap in r²SCAN usually opens at the 4f levels, and was 4 to 8 times too narrow in our tests on five oxides.", "r²SCAN can choose the wrong magnetic order, or give one to a crystal that really has none."], "caution": "The crystal's structure or ground state is in some doubt; see the notes after the results.", "values": {"filled_shells": {"La 5d": {"electrons_per_atom": 1.1, "centre_eV": -2.64, "lower_mark_eV": -4.7, "upper_mark_eV": -1.2}, "La 4f": {"electrons_per_atom": 0.2, "centre_eV": -1.69, "lower_mark_eV": -4.0, "upper_mark_eV": -0.7}, "Eu 5d": {"electrons_per_atom": 1.1, "centre_eV": -2.63, "lower_mark_eV": -4.7, "upper_mark_eV": -1.2}, "Eu 4f": {"electrons_per_atom": 6.2, "centre_eV": -0.76, "lower_mark_eV": -1.7, "upper_mark_eV": -0.1}, "Ge 4s": {"electrons_per_atom": 0.5, "centre_eV": -6.97, "lower_mark_eV": -9.6, "upper_mark_eV": -5.5}, "Ge 4p": {"electrons_per_atom": 1.0, "centre_eV": -3.89, "lower_mark_eV": -5.2, "upper_mark_eV": -2.5}, "O 2p": {"electrons_per_atom": 4.9, "centre_eV": -2.17, "lower_mark_eV": -4.9, "upper_mark_eV": -0.8}}, "shares_within_0.3_eV_of_the_valence_band_top_percent": {"Eu 4f": 74, "O 2p": 23, "the rest": 2}, "shares_within_0.3_eV_of_the_conduction_band_bottom_percent": {"Eu 4f": 87, "O 2p": 10, "the rest": 2}, "shares_of_the_highest_filled_state_percent": {"Eu 4f": 62, "O 2p": 34, "La 4f": 1, "the rest": 2}, "shares_of_the_lowest_empty_state_percent": {"Eu 4f": 91, "O 2p": 7, "the rest": 2}, "other_spins_edge_below_the_valence_band_top_eV": 0.58, "other_spins_edge_above_the_conduction_band_bottom_eV": 3.39, "top_and_bottom_have_opposite_spins": false}, "structure": {"cell": {"a": 7.314, "b": 9.461, "c": 4.915, "beta": 101.25}, "sites": [["La", "2a", 0, 0, 0], ["Eu", "2a", 0, 0.3953, 0], ["Ge", "4c", 0.2193, 0.7089, 0.4162], ["O", "2b", 0, 0.7545, 0.5], ["O", "4c", 0.1174, 0.2015, 0.2746], ["O", "4c", 0.2197, 0.5538, 0.224], ["O", "4c", 0.2456, 0.3576, 0.7805]], "relaxed_in": "r²SCAN", "starting_structure": "a calculated one from the Alexandria database"}, "ground_state": {"method": "r²SCAN", "program": "our DFT code", "energy_above_hull_meV_per_atom": 33, "magnetic_order": "ferromagnetic", "kind_of_order_is_decided_in_this_method": false}, "notes_on_the_results": {"notes": ["The remaining notes are on the crystal's structure and ground state.", "Its Eu has a moment of about 6 μB, which marks it as trivalent, or nearly so. The real trivalent ion has no moment in its ground state, since its orbital moment, which is left out here, cancels its spin. r²SCAN also puts its one empty majority-spin 4f level at or just above the Fermi level, which closes any real gap or makes it far too narrow.", "The magnetic order is undecided, since the lowest states are too close to rank with confidence."]}, "run_times": {"this_property": ["Our DFT code, r²SCAN single point with density of states (11 atoms, 150 k-points, 1,200-point k-mesh for the density of states, spin-polarised): 2.8 min on 16 vCPUs (Intel Xeon)."]}}